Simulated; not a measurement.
{"title": "Be dissolved in NiAl", "series": ["Be in intermetallic compounds, on a host atom's site", "Guests in NiAl, on the Al site", "Guests in NiAl, on the Ni site"], "method": "Plane-wave PAW DFT in our DFT code, in a neutral periodic cell of the ideal crystal, of fixed size, at 0 K, with no zero-point energy or spin–orbit coupling. The learned potential PET-OMat-S 1.0 proposed starting structures, and gives none of the values. r²SCAN relaxed them with quicker settings: a 2×2×2 k-mesh, a smearing of 0.2 eV, coarser grids, larger cores for a host's late metals, and plane waves that fade out around 390 eV. r²SCAN's energies are single points at those structures, on a 6×6×6 mesh (interpolated from a coarser one) with that cutoff at 510 eV and a search for lower electronic and magnetic states, and are extrapolated from a smearing of 0.1 eV to none. PBEsol, RPBE and optB86b-vdW gave single points on the coarse mesh, with spin only where r²SCAN has moments and with those structures stretched to each one's own lattice, and take r²SCAN's correction for the mesh.", "definitions": "A solution energy is that of putting one guest atom in the crystal, and is positive where that costs energy. The guest comes from hexagonal close-packed Be. A removed host atom goes to a reservoir at either of two limits. Each is where the host meets that pure element (face-centred cubic Ni; face-centred cubic Al) or, if that comes first, where the other element's vacancies cost nothing. Each method has its own limits, which are named as in r²SCAN. These are outer bounds, which ignore antisites, the host's other compounds and any that the guest would form. A relaxation volume is by how much the defect would swell a free crystal, from the cell's pressure. The strain energy is roughly what that swelling would take off the solution energy, and hasn't been taken off. A route's highest saddle includes the making of any vacancy, and so is its activation energy in equilibrium, along its easiest direction. Routes and sites that aren't listed aren't compared, and may be lower.", "known_errors": "These solution energies haven't been checked against measurements. In compounds, activation energies were on average 51% off the measured ones, and 9 of 10 were too high. That misses our mark for the values. In tests, a final mesh 1.6 times as dense moved 9 solution energies by 0.03 eV on average (0.9% of their size, and 0.06 eV at most). Cells of twice the size moved 15 solution energies by 0.05 eV on average (1.4% of their size, and 0.19 eV at most). VASP in our DFT code's place moved 9 solution energies by 0.01 eV on average (0.3% of their size, and 0.03 eV at most).", "doubts": ["Some of these results are doubtful; see the notes after them."], "host": {"name": "NiAl", "structure": "CsCl type", "space_group": "Pm-3m (221)", "r²SCAN lattice constants, Å": [2.864, 2.864, 2.864], "r²SCAN bulk modulus, GPa": 176, "supercell": "108 sites, at least 12.15 Å from their images", "formation energy, eV per atom": {"r²SCAN": -0.67, "PBEsol": -0.67, "RPBE": -0.64, "optB86b-vdW": -0.66}, "r²SCAN mean Bader charges, e": {"Ni": -1.94, "Al": 1.94}, "r²SCAN chemical potentials, in eV from the pure elements'": {"Ni-rich": {"Ni": 0.0, "Al": -1.35}, "Al-rich (where Ni vacancies cost nothing)": {"Ni": -1.06, "Al": -0.29}}}, "sites": {"on the Ni site": {"solution energy, eV": {"against pure Ni": {"r²SCAN": 1.32, "PBEsol": 1.39, "RPBE": 1.34, "optB86b-vdW": 1.4}, "Ni-rich": {"r²SCAN": 1.32, "PBEsol": 1.39, "RPBE": 1.34, "optB86b-vdW": 1.4}, "Al-rich (where Ni vacancies cost nothing)": {"r²SCAN": 0.26, "PBEsol": 0.27, "RPBE": 0.3, "optB86b-vdW": 0.34}}, "agreement": "r²SCAN, PBEsol, RPBE and optB86b-vdW put its value against pure Ni from 1.32 to 1.40 eV, a spread of 6% of r²SCAN's value.", "in r²SCAN": {"guest's nearest atoms' distances, Å": {"Al": [2.5, 2.5, 2.5, 2.5, 2.5, 2.5, 2.5, 2.5], "Ni": [2.84, 2.84, 2.84, 2.84, 2.84, 2.84]}, "guest's Bader charge, e": 0.15, "guest's Bader volume, Å³": 8.6, "guest's moment, μB": 0.0, "relaxation volume, Å³": -0.2, "those distances in the perfect crystal, Å": {"Al": [2.48, 2.48, 2.48, 2.48, 2.48, 2.48, 2.48, 2.48], "Ni": [2.86, 2.86, 2.86, 2.86, 2.86, 2.86]}, "guest's distance from the site, Å": 0.0, "largest move of a host atom, Å": 0.03, "strain energy of the fixed cell, eV": 0.0, "atoms around the guest (x y z from it, Å)": "Al -1.44 1.44 -1.44; Al 1.44 1.44 -1.44; Al -1.44 -1.44 -1.44; Al -1.44 1.44 1.44; Al 1.44 -1.44 -1.44; Al 1.44 1.44 1.44; Al -1.44 -1.44 1.44; Al 1.44 -1.44 1.44; Ni -2.84 0.00 0.00; Ni 0.00 2.84 0.00; Ni 2.84 0.00 0.00; Ni 0.00 0.00 -2.84; Ni 0.00 -2.84 0.00; Ni 0.00 0.00 2.84"}}, "on the Al site": {"solution energy, eV": {"against pure Al": {"r²SCAN": 0.83, "PBEsol": 0.77, "RPBE": 0.75, "optB86b-vdW": 0.76}, "Ni-rich": {"r²SCAN": -0.51, "PBEsol": -0.57, "RPBE": -0.52, "optB86b-vdW": -0.55}, "Al-rich (where Ni vacancies cost nothing)": {"r²SCAN": 0.55, "PBEsol": 0.55, "RPBE": 0.52, "optB86b-vdW": 0.51}}, "agreement": "r²SCAN, PBEsol, RPBE and optB86b-vdW put its value against pure Al from 0.75 to 0.83 eV, a spread of 10% of r²SCAN's value.", "in r²SCAN": {"guest's nearest atoms' distances, Å": {"Ni": [2.41, 2.41, 2.41, 2.41, 2.41, 2.41, 2.41, 2.41], "Al": [2.85, 2.85, 2.85, 2.85, 2.85, 2.85]}, "guest's Bader charge, e": 1.43, "guest's Bader volume, Å³": 3.0, "guest's moment, μB": 0.0, "relaxation volume, Å³": -5.2, "those distances in the perfect crystal, Å": {"Ni": [2.48, 2.48, 2.48, 2.48, 2.48, 2.48, 2.48, 2.48], "Al": [2.86, 2.86, 2.86, 2.86, 2.86, 2.86]}, "guest's distance from the site, Å": 0.0, "largest move of a host atom, Å": 0.07, "strain energy of the fixed cell, eV": 0.01, "atoms around the guest (x y z from it, Å)": "Ni -1.39 1.39 1.39; Ni 1.39 1.39 -1.39; Ni -1.39 -1.39 1.39; Ni 1.39 -1.39 -1.39; Ni -1.39 1.39 -1.39; Ni 1.39 -1.39 1.39; Ni -1.39 -1.39 -1.39; Ni 1.39 1.39 1.39; Al 0.00 0.00 2.85; Al 0.00 0.00 -2.85; Al 2.85 0.00 0.00; Al -2.85 0.00 0.00; Al 0.00 -2.85 0.00; Al 0.00 2.85 0.00"}}}, "compared": {"Ni-rich": {"lowest of these sites": {"r²SCAN": "Al site", "PBEsol": "Al site", "RPBE": "Al site", "optB86b-vdW": "Al site"}, "each route's highest saddle over the guest on its lowest site, eV": {"by Ni vacancies": {"r²SCAN": 5.48, "PBEsol": 5.49, "RPBE": 5.06, "optB86b-vdW": 5.29}, "by Al vacancies": {"r²SCAN": 3.07, "PBEsol": 2.9, "RPBE": 2.57, "optB86b-vdW": 2.66}}, "lowest of these routes": {"r²SCAN": "by Al vacancies", "PBEsol": "by Al vacancies", "RPBE": "by Al vacancies", "optB86b-vdW": "by Al vacancies"}}, "Al-rich (where Ni vacancies cost nothing)": {"lowest of these sites": {"r²SCAN": "Ni site", "PBEsol": "Ni site", "RPBE": "Ni site", "optB86b-vdW": "Ni site"}, "each route's highest saddle over the guest on its lowest site, or in a pair with a vacancy where that lies lower, eV": {"by Ni vacancies": {"r²SCAN": 2.61, "PBEsol": 2.43, "RPBE": 2.18, "optB86b-vdW": 2.29}, "by Al vacancies": {"r²SCAN": 4.43, "PBEsol": 4.31, "RPBE": 3.86, "optB86b-vdW": 3.92}}, "such a pair's depth under the lowest site, with its vacancy paid for and with no clusters, eV": {"on Ni sites": {"r²SCAN": 0.02, "PBEsol": 0.02, "RPBE": 0.02, "optB86b-vdW": 0.02}}, "lowest of these routes": {"r²SCAN": "by Ni vacancies", "PBEsol": "by Ni vacancies", "RPBE": "by Ni vacancies", "optB86b-vdW": "by Ni vacancies"}}}, "notes_on_the_results": {"doubts": ["The route by Ni vacancies has doubts, which its own record lists.", "The route by Al vacancies has doubts, which its own record lists."]}, "run_times": ["r²SCAN relaxation of the perfect supercell, in our DFT code (108 atoms): 32 s on 16 vCPUs (AMD EPYC).", "r²SCAN single points at the full cutoff, on the fine mesh with a search for lower electronic states, and on the coarse mesh, in our DFT code (108 atoms): 1,017 s on 16 vCPUs (AMD EPYC).", "single points in PBEsol, RPBE, optB86b-vdW, in our DFT code (108 atoms): 93 s on 8 vCPUs (AMD EPYC).", "relaxations of a reference crystal or molecule in each functional, in our DFT code, 8 runs (1 to 2 atoms): 6 to 23 s each on 8 vCPUs (AMD EPYC, Intel Xeon).", "a search for single sites' forms with the learned potential PET-OMat-S 1.0, which only proposes structures, 2 runs (108 atoms): 48 to 50 s each on 4 vCPUs (Intel Xeon).", "r²SCAN relaxations of one site, in our DFT code, 2 runs (108 atoms): 44 to 57 s each on 8 vCPUs (AMD EPYC).", "r²SCAN single points at the full cutoff, on the fine mesh with a search for lower electronic states, and on the coarse mesh, in our DFT code, 2 runs (108 atoms): 49 to 50 s each on one H100.", "single points in PBEsol, RPBE, optB86b-vdW, in our DFT code, 2 runs (108 atoms): 14 s each on one H100."]}